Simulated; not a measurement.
{"formula": "Ca4MgPd3", "space_group": "I4/mcm", "property": "plasma frequency and Fermi velocity", "method": {"name": "r²SCAN", "program": "The DFT code and BoltzTraP2 26.3.1", "known_error": "In our tests on 28 metals, its plasma frequencies missed the measured ones by 13% in the median and were mostly too high, most of all in the magnets Fe and FeSn, at 1.7 and 2.6 times the measured."}, "notes": ["BoltzTraP2 interpolated the bands from 997 irreducible k-points. The sums over the Fermi surface are at 300 K, without spin–orbit coupling. The plasma frequency is Drude's, unscreened. All electrons are taken to have one mean free path λ, which isn't calculated. Correlations that make electrons heavier are left out."], "structure": {"cell": {"a": 11.336, "c": 5.82}, "sites": [["Ca", "16k", 0.0826, 0.2176, 0], ["Mg", "4b", 0, 0.5, 0.25], ["Pd", "4a", 0, 0, 0.25], ["Pd", "8h", 0.1486, 0.6486, 0]], "relaxed_in": "r²SCAN", "starting_structure": "a calculated one from the Alexandria database"}, "values": {"plasma_frequency_eV": 2.92, "rms_fermi_velocity_1e5_m_per_s": 4.31, "resistivity_times_mean_free_path_1e-16_ohm_m2": 27.5, "lowest_plasma_frequency_eV": 2.87, "highest_plasma_frequency_eV": 3.02, "resistivity_times_mean_free_path_along_best_axis_1e-16_ohm_m2": 25.1, "resistivity_times_mean_free_path_along_worst_axis_1e-16_ohm_m2": 28.9}, "ground_state": {"method": "r²SCAN", "program": "dft", "energy_above_hull_meV_per_atom": 31, "magnetic_order": "none"}, "notes_on_the_results": {"notes": ["The plasma frequency is 2.87 eV in the ab plane and 3.02 along c, with a root mean square of 2.92. On their own k-mesh, these sums have 0.41 states per eV and atom at the Fermi level.", "The resistivity times λ is 28.9 × 10⁻¹⁶ Ω m² in the ab plane and 25.1 along c, with a harmonic mean of 27.5."]}, "run_times": {"this_property": ["r²SCAN single point with band energies, 10 runs (16 atoms, 160 k-points): from 13 s (bands at 31 k-points) to 58 s (bands at 320 k-points) on 16 vCPUs, summing to 5.2 min.", "BoltzTraP2, band interpolation and Boltzmann transport, 5 runs (16 atoms, 8 bands): from 2 s (31 irreducible k-points) to 8 s (997 irreducible k-points) on 4 vCPUs (Intel Xeon), summing to 21 s.", "Together these used 85 vCPU-minutes."]}}